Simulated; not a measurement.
{"formula": "CrRh2Se4", "space_group": "C2/m", "property": "phonon-limited electrical resistivity", "method": {"name": "Harmonic phonons and their coupling to each spin's electrons by linear response in PBEsol, without spin–orbit coupling, and then the Boltzmann equation with the spins held in the ground state's order, whose result our own script scales to the converged plasma energies", "program": "dft", "known_error": "It leaves out magnons and disorder of the spins, and in our tests it gave 0.24 to 0.79 times the measured resistivities of seven magnets that are ordered at 300 K, and Fe's current a polarisation of 21%, against 77% measured in a film (arXiv:2412.20531)."}, "notes": ["The mesh of phonons stands for a supercell 11 Å wide.", "Magnons and disorder of the spins are left out. They add to the resistivity and mix the two spins' currents, the more so the nearer the ordering temperature is, which isn't calculated here.", "A magnet's phonons are interpolated plainly, with no correction from the mesh for the Fermi surface, which can put λ a fifth or more off.", "These numbers are for spins that are held in order, which can itself make directions differ. If the real crystal orders only below 300 K, or not at all, then at 300 K its current isn't polarised, and any disordered moments may scatter more than the phonons do.", "It's in PBEsol since we don't run r²SCAN's linear response on magnets.", "The remaining notes are on the crystal's structure and ground state.", "Without a U, r²SCAN can turn an insulating sulfide or selenide with moments into a metal, as r²SCAN did GaV₄S₈ in our tests, though most such metals had no gap in HSE06 either.", "r²SCAN can give a metal moments that are too large, or that the real one lacks, and can choose the wrong order."], "caution": "Some of these results are doubtful; see the notes after them.", "values": {"resistivity_300K_microohm_cm": 160, "principal_resistivity_300K_microohm_cm": [110, 160, 300], "current_weighted_mean_free_path_300K_nm": 1.9, "size_of_the_currents_spin_polarisation_percent": 0, "carriers_by_spin": {"each": {"plasma_energy_eV": 1.6, "states_at_fermi_level_per_eV_per_atom": 0.35, "electron_phonon_coupling_lambda": 0.68, "transport_electron_phonon_coupling": 0.71}}}, "measured": ["Measured: resistivity 1000 μΩ cm (Cr3S4 type, 298 K)."], "structure": {"cell": {"a": 12.884, "b": 3.685, "c": 6.503, "beta": 119.03}, "sites": [["Cr", "2a", 0, 0, 0], ["Rh", "4i", 0.2582, 0, 0.2723], ["Se", "4i", 0.1315, 0, 0.4614], ["Se", "4i", 0.3672, 0, 0.0299]], "relaxed_in": "r²SCAN", "starting_structure": "a calculated one from the Materials Project"}, "ground_state": {"method": "r²SCAN", "program": "dft", "energy_above_hull_meV_per_atom": 42, "magnetic_order": "antiferromagnetic"}, "notes_on_the_results": {"notes": ["The ground state is a semimetal, whose bands overlap by under 0.5 eV, so the values depend strongly on where the functional puts the bands' edges. Two such crystals that we compared with measurements got only about a third of their measured resistivities.", "The values aren't for the structure given, but for the one to which it relaxes again in PBEsol, where its volume is 6.9% smaller, its cell's proportions change by 7% and its atoms move by up to 0.10 Å. The moments within its atoms' spheres are 27% below the ground state's.", "The resistivity that is given without an axis is the inverse of the conductivity's mean over directions, any mean free path is a mean too, and each plasma energy a root mean square. The mean free path is so short that a real crystal's resistivity would begin to saturate.", "The two spins conduct alike along every direction, so the current isn't polarised.", "Any mean free path isn't scaled to the converged plasma energies, and its convergence wasn't checked. With an eighth of the points on the mesh for the Fermi surface, the resistivity differs by up to 4%. For a spin that carries much of the current, the density of states on the mesh for the Fermi surface is 4% above the converged one, so λ is probably about as much too high. The phonons' own mesh wasn't refined. The phonons were calculated directly at none of the wavevectors that would double the magnetic cell, so an instability there could be missed."]}, "run_times": {"this_property": ["PBEsol single point (14 atoms, 36 k-points, spin-polarised): 26 s on 4 vCPUs (Intel Xeon).", "PBEsol single point (14 atoms, 432 k-points, spin-polarised): 22 s on 16 vCPUs (AMD EPYC).", "PBEsol relaxation, 2 runs (14 atoms, spin-polarised): 14 s (180 k-points, 3 steps) and 30 s (160 k-points, 8 steps) on 16 vCPUs (AMD EPYC).", "PBEsol DFPT electron–phonon coupling with its ground state and Boltzmann resistivity (14 atoms, 135 k-points, 5-point q-mesh, 2,560-point fine k- and q-mesh, spin-polarised): 9.5 h on 60 vCPUs (Intel Xeon).", "Together these used 572 vCPU-hours."]}}